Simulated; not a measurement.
{"formula": "YVO2(SeO3)2", "space_group": "Aem2", "property": "Bader charges", "method": {"name": "r²SCAN, with Bader's analysis of the density", "program": "our DFT code", "known_error": "In our tests on over 100 crystals, our DFT code's and VASP's mean charges of an element differed by 0.01 e in the median, and by about 0.3 e at most, in perchlorates, where our DFT code's match a calculation with all the electrons."}, "notes": ["Sites are numbered by element in the order of the structure's list, and are given only where an element's atoms differ by 0.05 e or more.", "A Bader charge is not an oxidation state: in a salt it's usually smaller, and in an alloy it also counts how the atoms share the space.", "Our own script averages the atoms' charges, and gives any maximum of the density on a bond between two like atoms of a non-metal or metalloid to those atoms.", "The remaining notes are on the crystal's structure and ground state.", "The gap in r²SCAN is typically 20 to 30% too narrow, by our tests."], "values": {"mean_charges_e": {"Y": 2.33, "V": 2.33, "Se": 2.15, "O": -1.12}, "charges_of_unlike_sites_e": {"O1": -0.82, "O2": -1.23, "O3": -1.22, "O4": -1.04, "O5": -1.22, "O6": -1.1}, "mean_basin_volumes_Å3": {"Y": 11.9, "V": 6.7, "Se": 14.2, "O": 13.5}}, "structure": {"cell": {"a": 10.58, "b": 7.255, "c": 8.055}, "sites": [["Y", "4a", 0, 0, 0], ["V", "4b", 0.5, 0, 0.0095], ["Se", "4c", 0.2021, 0.25, 0.311], ["Se", "4c", 0.2738, 0.25, 0.8523], ["O", "4b", 0.5, 0, 0.2079], ["O", "4c", 0.1229, 0.25, 0.9269], ["O", "4c", 0.1375, 0.25, 0.5093], ["O", "4c", 0.4664, 0.25, 0.4711], ["O", "8d", 0.1122, 0.0697, 0.2433], ["O", "8d", 0.3242, 0.0626, 0.9665]], "relaxed_in": "r²SCAN", "starting_structure": "a measured one from the Crystallography Open Database"}, "ground_state": {"method": "r²SCAN", "program": "our DFT code", "energy_above_hull_meV_per_atom": 14, "magnetic_order": "none"}, "run_times": {"this_property": ["Our DFT code, r²SCAN single point with Bader charges (24 atoms, 144 k-points): 17 s on 16 vCPUs (AMD EPYC)."]}}